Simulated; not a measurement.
{"formula": "Fe5Si", "space_group": "C2/m", "property": "magnetic moments under pressure", "method": {"name": "r²SCAN, from cells of slightly less and more volume with the shape and atoms relaxed, at 0 K", "program": "dft", "known_error": "In our tests of r²SCAN on three strongly magnetic metals, the net moment's fall with pressure was within 12% of the measured one in two of them, but three times too small in YFe₂, and in 29 crystals whose d ln m/d ln V was 1 or more, another meta-GGA found no magnetic order in half, and typically differed by a factor of two in the rest."}, "notes": ["The remaining notes are on the crystal's structure and ground state.", "r²SCAN puts the magnetic metals Cr, Fe and Co too low in energy beside many of their compounds, so one that has been made can seem unstable, most of all where that element is among its competing phases.", "r²SCAN can give a metal moments that are too large, or that the real one lacks, and can choose the wrong order."], "caution": "The crystal's structure or ground state is in some doubt; see the notes after the results.", "structure": {"cell": {"a": 8.643, "b": 2.947, "c": 5.729, "beta": 108.48}, "sites": [["Fe", "2a", 0, 0, 0], ["Fe", "4i", 0.3354, 0, 0.1687], ["Fe", "4i", 0.3284, 0, 0.6662], ["Si", "2c", 0, 0, 0.5]], "relaxed_in": "r²SCAN", "starting_structure": "a calculated one from the Alexandria database"}, "values": {"log_moment_slope_with_log_volume": 0.74, "hydrostatic_bulk_modulus_GPa": 172}, "ground_state": {"method": "r²SCAN", "program": "dft", "energy_above_hull_meV_per_atom": 36, "magnetic_order": "ferromagnetic"}, "notes_on_the_results": {"notes": ["With 2% less and more volume (steps of 0.02 in ln V), and the shape and atoms relaxed, in the same magnetic order, the pressure changes by +3.59 and −3.27 GPa, which is a bulk modulus of 172 GPa. Each 1% of volume changes a by 0.19%, b by 0.45% and c by 0.36%, and the angles too.", "The integral of the spin density's size, which is 2.32 μB per atom, changes by −1.48% when squeezed and by +1.47% when stretched, so d ln m/d ln V is 0.74. The net moment changes by −0.166 and +0.165 μB per formula unit.", "The remaining notes are on the crystal's structure and ground state.", "Another structure of this formula, one from Alexandria in space group P-3m1, lies 35 meV per atom below the crystal."]}, "run_times": {"this_property": ["r²SCAN relaxation in a fixed cell, 9 runs (6 atoms, 1,512 k-points, spin-polarised): from 12 s (1 step) to 33 s (3 steps) on 16 vCPUs (AMD EPYC), summing to 3.8 min."]}}